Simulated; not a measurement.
{"formula": "DyVO4", "space_group": "I4_1/amd", "property": "the gap's shift by zero-point motion and by warming, and its slope", "method": {"name": "the gap with temperature, starting from the crystal as relaxed in r²SCAN", "program": "VASP 6.6.1; our DFT code; the learned potential PET-OMat", "settings": {"functional": "r2SCAN"}, "run_in": "r²SCAN", "in_general": "Second-order perturbation theory (Allen, Heine and Cardona, non-adiabatic) shifts the ground state's band edges by PBEsol's or r²SCAN's harmonic phonons, corrected for long polar waves. Thermal expansion comes from a learned potential, which relaxes the crystal itself, and its effect from the ground state's method. Anharmonicity, spin–orbit coupling and excitons are omitted. PBE's zero-point shifts mostly lie within 25% of measured ones (Miglio and others, 2020), and slopes are usually too gentle. A run that names no functional takes r²SCAN where the tool allows that for the crystal, and otherwise PBEsol. In our tests on 15 crystals, r²SCAN's zero-point shifts were 40% over measured ones at the median. PBEsol's shifts are ABINIT's or Quantum ESPRESSO 7.5's, with our own pseudopotentials. r²SCAN's are VASP's, from displaced supercells. Our scripts join the sums and work out α, the expansion, supercells' force constants and, outside ABINIT, the longest waves.", "caveats": ["Our PAW files hold the 4f electrons of Dy in the core, as those of a trivalent ion, so its 4f moments and levels are left out unless a method treats that shell by name."]}, "caution": "Some of these results are doubtful; see the notes after them.", "values": {"zero-point_shift_of_the_gap_with_r²SCAN's_phonons_in_meV": null, "shift_of_the_gap_at_300_K_from_the_static_crystal's_with_r²SCAN's_phonons_in_meV": null, "change_of_the_gap_with_temperature_near_300_K_with_r²SCAN's_phonons_in_meV/K": null, "change_of_the_gap_with_temperature_near_300_K_at_a_fixed_lattice_with_r²SCAN's_phonons_in_meV/K": -0.635, "zero-point_shift_of_the_gap_at_a_fixed_lattice_with_r²SCAN's_phonons_in_meV": -463, "shift_of_the_gap_at_300_K_at_a_fixed_lattice_with_r²SCAN's_phonons_in_meV": -574, "band_gap_at_300_K_with_r²SCAN's_phonons_in_eV": null, "Fröhlich_coupling_α_of_the_more_strongly_coupled_carrier_with_r²SCAN's_phonons": 5.7}, "structure": {"origin_choice": 2, "cell": {"a": 7.121, "c": 6.269}, "sites": [["Dy", "4a", 0, 0.75, 0.125], ["V", "4b", 0, 0.25, 0.375], ["O", "16h", 0, 0.066, 0.2007]], "relaxed_in": "r²SCAN", "starting_structure": "a measured one from the Crystallography Open Database"}, "notes_on_the_results": {"notes": ["The gap with temperature, by the non-adiabatic theory of Allen, Heine and Cardona in VASP, with r²SCAN's electrons and harmonic phonons in the ground state's own cell. Between the ground state's band edges this calculation has a gap of 3.31 eV.", "At a fixed lattice, zero-point motion moves the valence edge (at Γ) by +285 meV and the conduction edge (at Γ) by −178, and so the gap by −463. At 300 K these are +372, −202 and −574 meV.", "For comparison, the long-range field of polar phonons alone would bind a hole by 350 meV (α = 5.7, with ⟨√m⟩² = 5.4 electron masses), and an electron by 166 meV (α = 2.7, with ⟨√m⟩² = 1.2 electron masses). That is Fröhlich's αħω, with ε∞ = 4.0, ε₀ = 11.0 and a mean polar phonon of 61 meV. The Born charges and ε∞ are by perturbation theory in our DFT code, with r²SCAN.", "The phonons' mean energy is 48 meV. The atoms' root mean square displacements along one axis at 0 and 300 K are, in pm: O 6.1 and 9.6; V 3.6 and 6.6; Dy 3.0 and 6.7.", "The thermal expansion is left out, since in the learned potential PET-OMat, which relaxes the structure in place of DFT, some modes change so steeply with strain that the approximation fails by 300 K, as it does near a soft mode or in a very anharmonic crystal. Taken at face value it gives a mean linear coefficient of 3.1 × 10⁻⁶/K.", "Without the expansion there are no totals. At a fixed lattice, the gap changes by −0.635 meV/K near 300 K.", "The phonons were calculated in one supercell, of 48 atoms and with one wave vector for its electrons, and interpolated to a mesh of 12×12×12, with a correction for longer polar waves. Halving that mesh moves the shifts at 0 and 300 K by 12 and 2 meV, and the slope by 0.04 meV/K. A hole couples so strongly that it may well trap itself, which this theory leaves out. The sum's broadening, of 20 meV, makes the polar phonons' part of the slope a tenth or two too steep."]}, "run_times": {"this_calculation": ["Our DFT code, r²SCAN single point (12 atoms, 4×4×4 k-mesh): 7 s on 4 vCPUs (Intel Xeon).", "Our DFT code, r²SCAN DFPT permittivity and Born charges with their ground state (12 atoms, 4×4×4 k-mesh): 60 s on 4 vCPUs (Intel Xeon).", "The learned potential PET-OMat, relaxation, and quasi-harmonic phonons in supercells (12-atom unit cell): 93 s on 4 vCPUs (AMD EPYC)."]}}